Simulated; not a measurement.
{"what": "The passage of one He atom from the gas through monolayer h-BN with a six-atom hole (one ring) whose 6 rim atoms each carry one H.", "series": ["Gases through monolayer h-BN with a six-atom hole (one ring) whose 6 rim atoms each carry one H (the gas changes)", "He through openings in monolayer h-BN (the opening changes)", "He through sheets with a six-atom hole (one ring) whose 6 rim atoms each carry one H (the sheet changes)"], "method": "Plane-wave PAW DFT in VASP 6.6.1, with Gaussian smearing of 0.01 eV, and a correction of the energy for the cell's dipole. Structures, and every value that names no other method, are from r²SCAN+rVV10 on Γ alone, at its own lattice constant. Structures, paths and vibrations are on quicker settings (450 eV, coarser grids and softer datasets), and the values under energies are single points at 500 eV. At each minimum and top the next lower total moment was tried too. So was the next higher, if the free guest and the empty sheet have that much, if moments were opposed, or if the gap for turning a spin was under 1.2 eV. Where a low-lying state had two or more unpaired electrons on separate atoms, one start with those opposed was tried as well. The values of HSE06+D3(BJ), rev-vdW-DF2, RPBE+D3(0) are single points at those structures, from r²SCAN+rVV10's lowest spin state and any of another total within 0.4 eV, and not their own minima or saddles. HSE06's coarse exchange grid moves a helium atom's energy with its place, so each of its values counts from the lone atom at that same place. D3 is added by the library dftd3, with no three-body term. The periodic cell is neutral, with one guest, and the sheet free-standing, with no substrate or field. Spin is collinear, with no spin–orbit coupling. Energies are static, with no zero-point or thermal terms, except where they say so.", "search": "The learned potential PET-MAD-S 1.6 proposed the structures. It relaxed the gas from 36 random places and turns within the sheet, each at a fixed height and within 3.1 Å of the defect's middle, and from ten above it. From 3 of the lowest of those in which the gas and the sheet stayed whole, it pulled the gas out to both sides, which gave 3 whole ways through. r²SCAN+rVV10 followed the lowest from end to end, by our own optimiser: each image was relaxed across the path, with a spring to its proposed place, and the saddles of any highest humps were then converged with no spring. A saddle's order was tested only in the gas's own vibrations. Minima were relaxed in r²SCAN+rVV10 with every atom free and the cell fixed. No way was tried on which the gas comes out in pieces or changes atoms with the sheet, and reactions weren't searched for, so a lower route or minimum may exist.", "lab_check": "This kind missed four of its five marks against measurements, in r²SCAN+rVV10, one of them only for want of two rates. The barriers out of bilayer silica's cage for Ar, Kr and Xe are 1% under, 11% over and 22% over those that we infer from release temperatures on Ru (Zhong et al., Adv. Funct. Mater. 29, 1806583), so their rise from Ar to Xe is 57% too steep. Ten wells on graphene are 19% deeper in all than values scaled from graphite's, and neon's twice as deep. Three wells' heights are within 4%. Of twelve measured limits on rates through perfect sheets, ten are met, and for two we have no rate. We found no measured barrier for a known vacancy, boundary or hole, so those are unchecked.", "known_errors": "The search can miss a lower path or minimum. Eight random cases were searched again, harder and from another seed: seven gave the same within 2 meV, and one a top 16% higher. In cells 1.8 times as large, three cases on graphene and h-BN had tops and wells within 7%. The other functionals are at the main one's lattice constant, so part of their spread is strain. In graphene and h-BN, RPBE gains about 0.8 eV for each Å by which the sheet's bonds lengthen in all, which can be most of a low barrier, and rev-vdW-DF2 a third of that. On the chalcogenides that turns the relaxations' noise into up to 0.01 eV, or all of helium's well. ", "definitions": "Energies count from the free, relaxed gas and the empty sheet, unless they say otherwise. The path runs from above the sheet to below it. A height is that of the gas's centre of mass over the sheet's middle plane, as that lies about the opening. A well is a minimum in which the gas is whole, and none of its atoms lies within 1.2 times their covalent radii's sum of one of the sheet's. A minimum that fails that test counts as bonded, but for a noble gas's. The energy that is simply called the well's is that of the lowest before the path's first hump, or where the faces are alike, of any deeper one after its last, whose mirror image would come first. One within the opening is any between the first and last humps, and can lie outside the sheet. The contacts are the shortest, and the tightest for the atoms' covalent radii, and needn't be whole shells. An element's widening is the mean move, away from the gas and within the sheet's plane, of its atom that is nearest to the gas and any up to 0.3 Å further.", "empty_sheet": {"cell": "B33N33H6", "lattice_constant_A": 2.498, "faces_are_alike": true, "widest_straight_channel_radius_to_the_nuclei_A": 1.72, "buckling_A": 0.01, "cell_moment_muB": 0, "gap_between_the_cells_levels_at_Γ_eV": {"r²SCAN+rVV10": 4.93, "HSE06+D3(BJ)": 5.62}, "about": "It was relaxed from the lowest form that an earlier search, in our DFT code, had found from starts near the plain cut. One whose atoms have hopped to other sites could be lower.", "largest_move_as_the_opening_relaxed_A": 0.17}, "free_gas": {"moment_muB": 0}, "energies": {"top_over_the_free_gas_eV": {"r²SCAN+rVV10": 0.49, "HSE06+D3(BJ)": 0.51, "rev-vdW-DF2": 0.47, "RPBE+D3(0)": 0.33}, "well_over_the_free_gas_eV": {"r²SCAN+rVV10": -0.012, "HSE06+D3(BJ)": -0.011, "rev-vdW-DF2": -0.021, "RPBE+D3(0)": -0.032}, "top_over_the_well_eV": {"r²SCAN+rVV10": 0.5, "HSE06+D3(BJ)": 0.52, "rev-vdW-DF2": 0.49, "RPBE+D3(0)": 0.36}}, "agreement": {"top_over_the_free_gas": "The 4 functionals span 0.18 eV (37% of r²SCAN+rVV10's value), and agree on the sign.", "well_over_the_free_gas": "The 4 functionals span 0.021 eV (175% of r²SCAN+rVV10's value), and agree on the sign.", "note": "At the top the sheet's bonds are 0.16 Å longer in all than when it is empty. By a fit across our cases, that alone lowers RPBE+D3(0)'s value by about 0.1 eV, as the sheet isn't at its own lattice constant, so the spread here isn't that of the fully relaxed methods."}, "the_gas's_vibrations_per_cm": {"about": "Harmonic, with the sheet held still, and negative where imaginary. Those under about 100 are within the noise.", "at_the_top": [377, 394], "along_the_path": -215}, "what_zero_point_energy_would_add_to_the_top_eV": 0.048, "rates": {"about": "Passages a second through one opening, from the gas at 1 bar, by harmonic transition-state theory with no tunnelling: the prefactor times exp(−top/kT). The prefactor has the ideal gas's free energy, and its vibrations and zero-point energy, free and at the top, with the sheet held still and soft or imaginary modes taken as at least 50 cm⁻¹. It counts one saddle, however many alike there are, and assumes that the opening is empty, so it's rough, by a factor of ten or more. A method whose rate would exceed that at which the gas arrives at the channel is left out.", "at_25_C": {"the_gas's_entropy_J_per_mol_K": 126, "log10_of_arrivals_per_s": 8.9, "log10_of_the_prefactor_per_s": 6.6, "log10_of_the_rate_per_s": {"r²SCAN+rVV10": -1.7, "HSE06+D3(BJ)": -2.0, "rev-vdW-DF2": -1.3, "RPBE+D3(0)": 1.1}, "spread_in_decades": 3.0}, "at_400_C": {"the_gas's_entropy_J_per_mol_K": 143, "log10_of_arrivals_per_s": 8.7, "log10_of_the_prefactor_per_s": 6.9, "log10_of_the_rate_per_s": {"r²SCAN+rVV10": 3.2, "HSE06+D3(BJ)": 3.1, "rev-vdW-DF2": 3.4, "RPBE+D3(0)": 4.4}, "spread_in_decades": 1.3}}, "well_before_the_top": {"height_A": 2.48, "from_the_axis_A": 0.56, "closest_contacts_A": ["He to H 2.96", "He to H 2.97", "He to H 3.04", "He to B 3.62", "He to N 3.54", "He to B 3.78"], "bader_charge_e": 0.0, "largest_move_of_a_sheet_atom_A": 0.14, "cell_moment_muB": 0, "gap_between_the_cells_levels_at_Γ_eV": {"r²SCAN+rVV10": 4.98, "HSE06+D3(BJ)": 5.67}}, "top_of_the_path": {"height_A": -0.06, "from_the_axis_A": 0.12, "closest_contacts_A": ["He to H 1.91", "He to H 1.91", "He to H 1.96", "He to H 1.96", "He to H 2.02", "He to H 2.13"], "bader_charge_e": -0.03, "widening_A": {"H": 0.05}, "largest_move_of_a_sheet_atom_A": 0.98, "cell_moment_muB": 0, "gap_between_the_cells_levels_at_Γ_eV": {"r²SCAN+rVV10": 4.95, "HSE06+D3(BJ)": 5.64}, "energy_of_deforming_the_sheet_alone_eV": 0.16}, "path": {"about": "In r²SCAN+rVV10 on the quicker settings, with the smearing's entropy. Here energies count from the first image, in which the gas is already near the sheet, at about -0.01 eV from the free gas. The images include the saddles that were climbed. The others are only roughly relaxed, on springs, and can lie a few per cent over those. Of two humps that mirror each other only one was climbed.", "images_height_A": [3.01, 2.47, 1.94, 1.44, 0.98, 0.47, -0.06, -0.44, -0.94, -1.42, -1.94, -2.47, -3.01], "images_eV": [0.0, 0.0, 0.01, 0.06, 0.17, 0.36, 0.47, 0.39, 0.18, 0.06, 0.01, -0.01, 0.0], "saddles": [{"height_A": -0.06, "eV": 0.47}]}, "structures": {"about": "Cartesian positions in Å, from r²SCAN+rVV10, of the guest and then of 24 of the sheet's atoms about its way.", "cell": [[14.99, 0.0, 0.0], [-7.495, 12.982, 0.0], [0.0, 0.0, 14.0]], "empty": ["B -1.25 3.61 0.00", "N 0.00 2.95 0.00", "B 2.50 -2.89 0.00", "N 2.55 -1.47 0.00", "B 2.53 1.46 0.01", "N 3.75 0.73 0.00", "B 1.25 3.61 0.00", "N 2.51 2.88 0.00", "B 3.75 -0.72 0.00", "N -3.75 0.73 0.00", "B -2.50 -2.89 0.00", "N -1.24 -3.61 0.00", "B -3.75 -0.72 0.00", "N -2.55 -1.47 -0.01", "B -2.53 1.46 0.00", "N -2.51 2.88 0.00", "B 0.00 -2.92 0.00", "N 1.24 -3.61 0.00", "H 0.00 -1.72 0.00", "H -1.68 -0.97 -0.01", "H -1.49 0.86 0.00", "H 0.00 1.94 0.00", "H 1.49 0.86 0.01", "H 1.68 -0.97 0.01"], "well_before_the_top": ["He -0.54 -0.14 2.47", "B -1.25 3.61 -0.01", "N 0.00 2.95 0.02", "B 2.50 -2.89 0.04", "N 2.55 -1.47 0.08", "B 2.53 1.46 0.09", "N 3.75 0.73 0.08", "B 1.25 3.61 0.04", "N 2.51 2.88 0.07", "B 3.75 -0.72 0.07", "N -3.75 0.73 -0.09", "B -2.50 -2.89 -0.08", "N -1.24 -3.61 -0.05", "B -3.76 -0.72 -0.10", "N -2.55 -1.47 -0.12", "B -2.53 1.46 -0.10", "N -2.51 2.88 -0.05", "B 0.00 -2.92 -0.04", "N 1.25 -3.61 0.01", "H 0.00 -1.72 -0.06", "H -1.68 -0.97 -0.14", "H -1.49 0.86 -0.15", "H 0.00 1.94 0.02", "H 1.49 0.86 0.12", "H 1.68 -0.97 0.08"], "top_of_the_path": ["He 0.10 0.06 -0.10", "B -1.25 3.61 0.03", "N 0.00 2.94 0.20", "B 2.50 -2.89 0.03", "N 2.54 -1.47 0.20", "B 2.56 1.48 0.60", "N 3.76 0.73 0.39", "B 1.25 3.61 0.27", "N 2.51 2.89 0.39", "B 3.75 -0.72 0.27", "N -3.76 0.73 -0.32", "B -2.51 -2.90 -0.36", "N -1.25 -3.63 -0.32", "B -3.76 -0.72 -0.36", "N -2.56 -1.48 -0.48", "B -2.55 1.48 -0.39", "N -2.51 2.89 -0.12", "B 0.01 -2.95 -0.39", "N 1.25 -3.62 -0.12", "H 0.04 -1.81 -0.70", "H -1.70 -0.98 -0.58", "H -1.54 0.94 -0.69", "H -0.01 1.94 0.24", "H 1.59 0.92 0.98", "H 1.67 -0.97 0.25"]}, "run_times": ["r²SCAN+rVV10 relaxations of the perfect sheet's unit in VASP, at eight lattice constants (2 atoms): 412 s on 8 vCPUs (AMD EPYC).", "r²SCAN+rVV10 relaxation in VASP, with any trials of other spin states, 7 runs (72 to 73 atoms): 176 to 776 s each on 16 vCPUs (AMD EPYC, Intel Xeon).", "a search for resting places and paths, by the learned potential PET-MAD-S 1.6 (73 atoms): 346 s on 8 vCPUs (AMD EPYC).", "r²SCAN+rVV10 relaxation of one image across its path, in VASP, 13 runs (73 atoms): 141 to 375 s each on 16 vCPUs (AMD EPYC, Intel Xeon).", "r²SCAN+rVV10 search for a saddle in VASP, with the guest's vibrations and any trials of other spin states there (73 atoms): 951 s on 16 vCPUs (AMD EPYC).", "single points in VASP, with any trials of other spin states, by r²SCAN+rVV10, rev-vdW-DF2, RPBE+D3(0), 3 runs (72 to 73 atoms): 350 to 621 s each on 16 vCPUs (AMD EPYC).", "single points in VASP, with any trials of other spin states, by r²SCAN+rVV10, HSE06+D3(BJ), 3 runs (72 to 73 atoms): 257 to 269 s each on 32 vCPUs (AMD EPYC).", "single points in VASP, with any trials of other spin states, by r²SCAN+rVV10, HSE06+D3(BJ), 3 runs (1 atoms): 115 to 119 s each on 8 vCPUs (AMD EPYC).", "single points in VASP, with any trials of other spin states, by r²SCAN+rVV10 (72 atoms): 184 s on 16 vCPUs (AMD EPYC).", "single points in VASP, with any trials of other spin states, by r²SCAN+rVV10, rev-vdW-DF2, RPBE+D3(0) (1 atoms): 150 s on 8 vCPUs (AMD EPYC).", "single points in VASP, with any trials of other spin states, by r²SCAN+rVV10 (1 atoms): 49 s on 8 vCPUs (AMD EPYC)."]}